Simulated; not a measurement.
{"title": "Selective deposition: Hf(NO₃)₄ [tetrakis(nitrato)hafnium] on a layer of the inhibitor aniline on bare Ru(0001)", "layer": {"each_molecule_binds_by": "aniline → C₆H₆N* + ½ H₂", "molecules_in_the_full_cell": 3, "molecules_per_nm2": 1.9, "note": "The layer is taken as given here, whether or not it would form and last at a process's temperature."}, "notation": "A star marks what is bound to the surface, and an inhibitor's group is written as its formula in square brackets.", "series": [{"series": "Selective deposition: Hf(NO₃)₄ [tetrakis(nitrato)hafnium] on a layer of aniline on each surface", "what_changes": "the surface"}, {"series": "Selective deposition: each precursor on a layer of aniline on bare Ru(0001)", "what_changes": "the precursor"}, {"series": "Selective deposition: Hf(NO₃)₄ [tetrakis(nitrato)hafnium] on a layer of each inhibitor on bare Ru(0001)", "what_changes": "the inhibitor"}], "method": {"slab": "The slab was cut from the bulk crystal, with 4 atomic layers. The lowest 2 are held at the bulk's places. Its pattern was then repeated in a wider cell. Learned potentials proposed the layer's packing. For this record DFT relaxed all but the 50 held atoms of the slab's 139 (Ru₁₀₀C₁₈H₁₈N₃), in a periodic cell of 13.49 by 13.49 Å at 120° (1.57 nm²) that is 25 Å high. Those atoms and that height are the full layer's.", "dft": "Plane-wave PAW DFT, with a cutoff of 540 eV (around which the plane waves fade out), a 2×2 mesh of k-points shifted from Γ by 0.5 and 0.5 of a step, Gaussian smearing of 0.2 eV and a dipole correction. Each gas is one molecule in a box, at the same cutoff. Structures were converged on r²SCAN+rVV10's own forces, to 0.05 eV/Å, or at worst 0.1, unless a doubt says otherwise, by our optimiser, in which a learned potential only chooses the next point. Each energy is then a single point with a search for lower electronic states, magnetic ones included. The values in optB88-vdW and rev-vdW-DF2 are such single points on r²SCAN+rVV10's structures, and not those methods' own minima or saddles.", "search": "The structures were proposed by the potential PET-MAD (PET-MAD-S 1.6, learned from r²SCAN without spin), with D3(BJ) added. For binding, the whole precursor was dropped on the layer from up to 32 starts, and the lowest were briefly annealed with the layer. A reaction's own start counts as bound too, unless the potential's way in to it has a hump that would hinder it. A lower start behind such a hump is noted, or listed as a reaction if it binds by over 1.8 eV. Each search's energies count from the lowest, in DFT, of a few forms of the layer alone, among them any lower one that it had itself made. These reactions were searched, unless a note says otherwise: the sort that is fastest on the clean face and up to two others, at the roomiest places that the layer leaves, and the likeliest of a few sorts of attack on the inhibitor. For each, the precursor was lowered into the layer from up to 32 starts, held with its bonds half made, and annealed. The lowest structures were climbed to saddles, or scanned along those bonds. Where the top was low, the precursor was also drawn back out by stages, to look for a higher point on its way in. DFT then converged the best path's top and its products, but didn't follow the path between them. A saddle has a negative curvature in DFT along the reacting bonds, and may have soft unstable motions besides. Where none was reached, the top is a structure that springs held, without the springs' energy, which can lie above or below the true saddle. Where the way in has a top too, the values are for the one whose free energy at 500 K is estimated to be higher, and each rate takes whichever is higher by its own method and temperature. A second learned potential also annealed some of the best structures, and its structure is used where DFT found that clearly lower. A lower pose or path, or another reaction altogether, may exist.", "states": "All of these are r²SCAN+rVV10's, unless a key names another method. An atom's number is its place in the cell, and a bonded neighbour is any atom within about 1.3 times the sum of the covalent radii, which at a saddle can be a mere contact. Energies count from the surface before the step, with any arriving gas far away. The dipole is the whole cell's, and is positive where its positive end is on top. The room above a site is the mean distance to the inhibitors' nearest heavy atom from points 1.5, 3 and 4.5 Å above it, each counted up to 6 Å. Positions are those of the precursor and the atoms that hold it, with the vacuum along +z.", "rates": "Rates are by transition-state theory, from each named method's energies on r²SCAN+rVV10's structures, with a value for each temperature. The spread is the range of the methods' logarithms. rev-vdW-DF2 and optB88-vdW are close kin, so their agreement shows little. Gases are ideal, with their translation, rigid rotation, symmetry number and spin. Estimated vibrations come from a rule of ours, which turns a gas's rigid motions into soft vibrations and is fitted to calculated ones, so their prefactors are only typical ones. On 919 calculated states, most of them outside that fit, it misses the free energy's thermal part by 12% on average (about 13-fold in a rate at 280 °C), and by far more with bulky ligands, so it's shifted to match a like calculated state where there is one. For a bulky precursor that is bonded or reacting on an insulator's layer, that shift instead comes from fits of ours to how tightly its structure is held, made on about 4,000 calculated states. With each face left out in turn, they miss those states' thermal part by 5% on average (about threefold in a rate at 250 °C). They're less sure in the most crowded states, and at a top that is no saddle. On a conductor's layer the same fits are used, and are less sure, since they were made on insulators. They're corrected there by half of their mean miss on the clean face, for that precursor or else for others. Every site is taken to cover 0.2 nm², to match the calculated one, to ignore its neighbours and to trap each molecule that strikes it while it's empty. Desorption follows from that by detailed balance. “At once” marks a constant over kT/h, about 10¹³ s⁻¹, where this theory fails and no spread is given. A reaction's rate is how fast an unreacted site is converted for good, if that were its only reaction. A product can fall back until its by-product leaves, or until a further step uses it up, which is assumed to take a second. Only the time that a site spends unreacted is counted, so a rate can exceed that step's. The rate includes the wait for a molecule, so it can't exceed the collisions, and methods that all reach that limit may still differ on the barrier. Tunnelling, other conformers and a weakly bound molecule's free gliding are left out, so the spread isn't the whole error. These are single steps on an ideal face, and not rates of growth."}, "known_errors": ["A second check judged r²SCAN+rVV10's mean errors by pass marks that we fixed beforehand. Its measurements are mostly of small molecules, and its desorptions mostly of weakly bound ones, near 200 K. The 55 free-energy barriers to desorption from metals were 22% off, mostly too high, which passes, but is no better than guessing one value for all (rev-vdW-DF2 was 30% off, mostly too low, and misses). Without Au and Ag r²SCAN+rVV10's error is 32%, which would miss. The 31 on bare oxides and graphite were 18% off, which passes (rev-vdW-DF2 was 29% off, and misses). The 20 prefactors of desorption were 1.5 decades off, mostly too high, which only just passes, but is no better than guessing one value for all. The 16 free-energy barriers to a first reaction on metals were 26% off, mostly too low, which misses (rev-vdW-DF2 was 26% off, mostly too low, and misses). The 14 free-energy barriers to a layer's decomposition on metals were 51% off, mostly too high, which misses, and is no better than guessing one value for all (rev-vdW-DF2 was 50% off, and misses). The worst was four times too high, in a perfect layer that left its fragments no free site, and 3 more layers gave no value. The 10 chances that a precursor reacts at a collision were 4.2 decades off, too high in 8, which misses, and is no better than guessing one value for all (rev-vdW-DF2 was 4.0 decades off, too high in 8, and misses). About half of those references are our estimates from the dose that saturates a face, whereas the calculation is for its best site. The 12 chances that H₂ or CH₄ reacts at a collision with a metal were 1.6 decades off, too high in 12, which passes (rev-vdW-DF2 was 1.0 decades off, too high in 10, and passes). The 43 full layers' densities were 27% off, which misses. On metals the outcome was right for 42 of 43 molecules that react on heating, and 18 of 27 that leave whole, which misses. Another 5 of its slowest cases hadn't ended. No rate was checked for a precursor of Mo, Ru or Hf, on a native oxide, or for any precursor on a layer.", "The layer is one packing in a small periodic cell, on an ideal slab, and a missing molecule repeats in every cell. A real layer has a range of gaps, and boundaries and dirt, and can spread aside to make room. A co-reactant can also change it, as by hydrolysing a silane's remaining ligands. So these numbers don't say whether a real film grows. No barrier in a layer has been checked against a measurement.", "Forty cases on layers were searched again, from another seed and with twice the effort. In r²SCAN+rVV10, 76 bound states moved by 0.06 eV on average (5% of the binding), and three were lower by 0.2 to 0.9 eV. 126 reactions' tops moved by 0.15 eV (13% of their mean distance from the gas's level): 12 were lower by 0.2 to 1.3 eV, and 14 higher by 0.2 to 1.0. Both searches share their potentials and their rules for sites, and can miss the same path.", "Outside the rates, energies are electronic ones, extrapolated to no smearing, with no zero-point, thermal or entropy terms and no spin–orbit coupling. They hold for this slab and coverage, and the slab's size wasn't varied for this case.", "These are calculated steps on ideal slabs, and no forecast of whether or where a film grows, even where the methods agree. A rule that we built on such steps called 22 of 50 published cases of selective deposition rightly (44%), where always saying “no selectivity” gets 25."], "on_the_full_layer": {"the_layer_alone": {"room_above_the_roomiest_site_Å": 3.2, "work_function_eV": 3.72, "dipole_e_Å": 1.22}, "binding": {"value": {"quantity": "adsorption energy of the whole precursor, which is negative where it binds", "eV": {"r²SCAN+rVV10": -3.63, "optB88-vdW": -3.26, "rev-vdW-DF2": -2.97}, "agreement": "The slab's 3 methods with dispersion agree on the sign, and span 0.66 eV, or 18% of r²SCAN+rVV10's value."}, "held_by": "bonding of its N to the face's Ru, bonding of its O to the face's Ru and hydrogen bonding of its O to an inhibitor's H", "shortest_distances_Å": {"its O to the face's Ru": 2.1, "its N to the face's Ru": 2.15}, "height_of_its_Hf_above_the_undisturbed_layer's_highest_heavy_atom_Å": 1.6, "bader_charge_of_the_bound_molecule_e": -1.71}, "reactions": [{"sort": "scission of its N–O bond", "equation": "Hf(NO₃)₄ → HfN₄O₁₂*, with its ring open"}], "not_searched": ["No further reaction was searched, since in the learned potential the precursor reacts freely with the face itself."], "note_on_the_rates": "The bound precursor hardly leaves at these temperatures, so its metal is taken up however slowly it then reacts.", "rates": {"celsius": [150, 250, 350], "gas_pressure_Pa": 10, "log10_collisions_with_a_site_per_second": [4.1, 4.0, 4.0], "the_whole_molecule": {"vibrations": "estimated", "entropy_of_adsorption_J_per_mol_K_at_250_C_and_1_bar": -253, "desorption": {"log10_prefactor_per_second_at_250_C": 21.1, "arrhenius_activation_energy_eV_at_250_C": {"r²SCAN+rVV10": 3.58, "rev-vdW-DF2": 2.92, "optB88-vdW": 3.21}, "log10_rate_constant_per_second": {"r²SCAN+rVV10": [-21.6, -13.5, -7.9], "rev-vdW-DF2": [-13.7, -7.1, -2.6], "optB88-vdW": [-17.2, -9.9, -4.9], "spread": [7.9, 6.4, 5.3]}}, "log10_share_of_sites_taken_if_it_did_not_react": {"r²SCAN+rVV10": [0.0, 0.0, 0.0], "rev-vdW-DF2": [0.0, 0.0, 0.0], "optB88-vdW": [0.0, 0.0, 0.0], "spread": [0.0, 0.0, 0.0]}}, "reactions": [{"equation": "Hf(NO₃)₄ → HfN₄O₁₂*, with its ring open"}]}}, "run_times": ["annealing of the layer with the learned potential PET-MAD and D3(BJ), 2 runs (126 to 139 atoms): 431 to 497 s each on 16 vCPUs (AMD EPYC).", "search for the precursor's poses on the layer with the learned potential PET-MAD and D3(BJ), 2 runs (143 to 156 atoms): 719 to 1,224 s each on 16 vCPUs (AMD EPYC, Intel Xeon).", "search for the precursor's reaction in the layer with the learned potential PET-MAD and D3(BJ), 2 runs (143 to 156 atoms): 1,862 to 2,132 s each on 16 vCPUs (Intel Xeon).", "r²SCAN+rVV10 relaxation of a molecule in the DFT code, with the learned potential PET-MAD choosing the steps (17 atoms): 43 s on 16 vCPUs (AMD EPYC).", "r²SCAN+rVV10 single point of a molecule in the DFT code, with a search for lower electronic states (17 atoms): 58 s on 16 vCPUs (AMD EPYC).", "r²SCAN+rVV10 relaxation, with the learned potential PET-MAD choosing the steps, 8 runs (126 to 156 atoms): 87 to 3,893 s each on 16 vCPUs (AMD EPYC, Intel Xeon).", "anneals by molecular dynamics, and relaxations with a learned potential, and not DFT, 3 runs (143 to 156 atoms): 51 to 160 s each on one shared H100.", "r²SCAN+rVV10 single point, with a search for lower electronic states, 8 runs (126 to 156 atoms): 1,726 to 4,260 s each on 16 vCPUs (AMD EPYC, Intel Xeon).", "r²SCAN+rVV10 search for a saddle in the DFT code, with the learned potential PET-MAD choosing the steps, 3 runs (143 to 156 atoms): 1,441 to 7,853 s each on 16 vCPUs (AMD EPYC, Intel Xeon).", "rev-vdW-DF2 single point, with a search for lower electronic states, 7 runs (126 to 156 atoms): 840 to 3,287 s each on 16 vCPUs (AMD EPYC, Intel Xeon).", "optB88-vdW single point, with a search for lower electronic states, 7 runs (126 to 156 atoms): 556 to 1,361 s each on 16 vCPUs (AMD EPYC, Intel Xeon).", "rev-vdW-DF2 single point of a molecule in the DFT code, with a search for lower electronic states (17 atoms): 25 s on 16 vCPUs (AMD EPYC).", "optB88-vdW single point of a molecule in the DFT code, with a search for lower electronic states (17 atoms): 22 s on 16 vCPUs (AMD EPYC).", "rev-vdW-DF2 single point, with a search for lower electronic states (156 atoms): 333 s on 32 vCPUs (AMD EPYC).", "optB88-vdW single point, with a search for lower electronic states (156 atoms): 507 s on 32 vCPUs (AMD EPYC)."]}